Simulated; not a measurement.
{"property": "core-level binding energies and their shifts (XPS)", "surface": "bare RuAl(110)", "species": "N2O (nitrous oxide), after a reaction on the surface. It is split into N2 (bonded to the surface's Ru) and O (bonded to the surface's Al and Ru). Within the adsorbate 1 N–O bond opened.", "structure_from": "r²SCAN+rVV10 in our DFT code relaxed it, after a search with a learned potential. That search was for the whole adsorbate and met this product on the way, so other products may lie lower, and the barrier to it wasn't calculated. In that functional it lies at -4.81 eV from the clean slab and the free adsorbate.", "series": ["Core levels of the products of the adsorption of oxidants on bare RuAl(110), changing the oxidant", "Core levels of the products of the adsorption of N2O on bare silicides and aluminides, changing the compound"], "slab": "The slab was cut from the bulk crystal, with 4 atomic layers. The lowest 2 are held at the bulk's places. Here its cell has 32 Ru, 32 Al, 2 N and O in all, on 1.00 nm², which makes 1.00 of the added species per nm².", "definition": "A binding energy is the energy that takes one electron out of that atom's core shell, with the other electrons relaxed and the nuclei held, as in the main line of an X-ray photoelectron spectrum (XPS). It counts from the Fermi level. For a shift from a gas, the clean face's work function is added. A shift is this line less the other, so that a positive one is a higher binding energy. Its initial-state part is the change in the depth of the shell's Kohn–Sham level without a hole, and its final-state part is the rest, which is negative where the hole is better screened. Satellites, multiplets and vibrations are left out.", "method": "Plane-wave PAW DFT in VASP 6.6.1, in r²SCAN, RPBE and PBEsol, all on that one structure, with a cutoff of 450 eV, real-space projectors, Gaussian smearing of 0.15 eV, a Γ-centred 3×3 mesh, and the Coulomb kernel cut off across the vacuum. The PAW files are Ru, Al_GW, N_GW and O. Each energy is the difference of two self-consistent total energies, with and without the hole (ΔSCF). The hole is spherical and has no spin, and the rest of the core is frozen. The runs have no spin. The electron goes to the Fermi level. Our own classical correction, for a charge and its mirror image with the calculated dipole, takes out the repulsion of the hole's periodic images. Charges are Bader's, from critic2, and count the hole's own. They're only a rough guide to a shift, since a hole makes its atom's basin swell, and the border between two atoms of one element moves easily. So a species' gain of Bader electrons overstates what the hole draws from the slab, most of all where its atom is bonded to the surface. A bond here is a distance within about 0.4 Å of the sum of two covalent radii.", "scale": "The calculation gives only differences, so each functional is made to match one measured line of each element, which no shift depends on: O 1s at 539.9 eV in H2O gas (as given by Ozaki et al., 2016); N 1s at 405.52 eV in NH3 gas (as given by Jana and Herbert, 2023); Ru 3d5/2 at 280 eV from the Fermi level in ruthenium (as given by the X-Ray Data Booklet); Al 2p3/2 at 72.7 eV from the Fermi level in aluminium (as given by Preobrajenski et al., 2021).", "known_errors": "Our lab check was on faces of metals, clean and with atoms or small molecules. r²SCAN missed 19 measured shifts of the substrate's own top atoms by 0.07 eV on average, or 20% of their mean size (RPBE by 0.06 eV and PBEsol by 0.06 eV), and by 0.1 at most, and had the right sign in 15 of the 15 of 0.2 eV or more. It missed 34 binding energies by 0.20 eV on average, or 0.05% (RPBE by 0.26 eV and PBEsol by 0.27 eV), and by 0.7 at most. In a change of those from one species or surface to another it missed by 0.29 eV, or 23% of the changes' mean size. That met our own marks. It had no case like this one, with such a species on this sort of substrate, so these values' errors may be larger. The scale of Ru and Al is set in a metallic crystal, and carries over to other materials less well. On such scales r²SCAN's binding energies of gases were off from measurements by -0.1 to +0.1 eV for Sn, -1.2 to -0.3 eV for Ti, -1.1 to -0.3 eV for Cr, +0.3 to +0.4 eV for Fe and +0.2 to +0.9 eV for Co (at most 0.3%), and no other element was tested. A distance between such a line and another element's has that error too, and shifts between like compounds should be surer. On the molecules by which we chose the PAW files, r²SCAN's shifts differed on average from those of all-electron PySCF, whose whole core relaxes, by 0.03 eV for O (2%; 8 molecules; 0.05 eV in the final-state part alone), 0.04 eV for N (1%; 8 molecules; 0.02 eV in the final-state part alone), 0.34 eV for Ru (5%; 3 molecules; 0.07 eV in the final-state part alone) and 0.15 eV for Al (6%; 6 molecules; 0.09 eV in the final-state part alone). In tests on Al, Cu or Ru, a line moved by 0.02 eV on average and 0.07 at most with the holes twice as far apart, at the same coverage (6 holes, in PBEsol); by 0.01 eV on average and 0.02 at most with a finer k-mesh (6 holes, in PBEsol); by 0.04 eV on average and 0.14 at most with a cutoff of 600 eV and exact projectors (6 holes, in r²SCAN). At the top of a tall species the holes' distance moved one by 0.11 eV. No thicker slab of a metal was tested. No shift of a surface species from a free molecule was checked against measurements, and such a one also has the error of the face's vacuum level. The lines are for this coverage, and include the field of the species in the other cells. In three PBEsol tests outside metals, a quarter of the coverage moved a line by 0.14 to 0.37 eV, or 14 to 27% of the species' change to the vacuum level. A line also depends on its structure: bonds 0.02 Å shorter moved one molecule's Hf 4f by 0.22 eV.", "substrate": {"about": "Its own lines are of a hole in a supercell of 128 atoms of the bulk crystal, at the slab's calculated lattice. The scales' crystals have lattices of their own, so even a pure metal's line can differ a little from the one that sets its scale.", "binding_energy_eV": {"Ru 3d5/2": {"r²SCAN": 278.67, "RPBE": 278.71, "PBEsol": 278.68}, "Al 2p3/2": {"r²SCAN": 71.62, "RPBE": 71.71, "PBEsol": 71.67}}, "clean_face's_work_function_eV": {"r²SCAN": 4.75, "RPBE": 4.58, "PBEsol": 4.8}, "work_function_with_the_species_in_r²SCAN_eV": 5.03}, "lines": [{"line": "O 1s", "atom": "O1", "which_is": "O, bonded to Al and 2 Ru of the surface", "atoms_like_it_with_itself": 1, "bond_lengths_ang": {"surface Al": [1.79], "surface Ru": [2.01, 2.02]}, "height_over_the_clean_face's_outermost_heavy_atom_ang": 1.1, "binding_energy_eV": {"r²SCAN": 529.84, "RPBE": 529.92, "PBEsol": 530.13}, "shifts": [{"from": "free N2O's O bonded to N", "eV": {"r²SCAN": -7.22, "RPBE": -7.14, "PBEsol": -6.89}, "initial-state_part_in_r²SCAN_eV": -2.03, "final-state_part_in_r²SCAN_eV": -5.19}], "in_r²SCAN": {"bader_charge_without_and_with_the_hole_e": [-1.16, -0.8], "species'_gain_of_bader_electrons_with_the_hole": 0.65, "correction_for_the_hole's_images_already_included_eV": 0.0}}, {"line": "N 1s", "atom": "N2", "which_is": "N in N2, bonded to N, and to Ru of the surface", "atoms_like_it_with_itself": 1, "bond_lengths_ang": {"N": [1.11], "surface Ru": [1.96]}, "height_over_the_clean_face's_outermost_heavy_atom_ang": 2.1, "binding_energy_eV": {"r²SCAN": 400.33, "RPBE": 400.15, "PBEsol": 400.32}, "shifts": [{"from": "free N2O's N bonded to N", "eV": {"r²SCAN": -3.44, "RPBE": -3.54, "PBEsol": -3.35}, "initial-state_part_in_r²SCAN_eV": 0.78, "final-state_part_in_r²SCAN_eV": -4.22}], "in_r²SCAN": {"bader_charge_without_and_with_the_hole_e": [-0.56, -0.8], "species'_gain_of_bader_electrons_with_the_hole": 0.91, "correction_for_the_hole's_images_already_included_eV": 0.0}}, {"line": "N 1s", "atom": "N3", "which_is": "N in N2, bonded to N", "atoms_like_it_with_itself": 1, "bond_lengths_ang": {"N": [1.11]}, "height_over_the_clean_face's_outermost_heavy_atom_ang": 3.2, "binding_energy_eV": {"r²SCAN": 398.58, "RPBE": 398.48, "PBEsol": 398.61}, "shifts": [{"from": "free N2O's N bonded to N", "eV": {"r²SCAN": -5.19, "RPBE": -5.21, "PBEsol": -5.06}, "initial-state_part_in_r²SCAN_eV": -0.36, "final-state_part_in_r²SCAN_eV": -4.83}], "in_r²SCAN": {"bader_charge_without_and_with_the_hole_e": [0.31, -0.65], "species'_gain_of_bader_electrons_with_the_hole": 0.99, "correction_for_the_hole's_images_already_included_eV": 0.0}}, {"line": "Ru 3d5/2", "atom": "Ru4", "which_is": "surface Ru bonded to 6 Al and 4 Ru, and to O of the species", "atoms_like_it_with_itself": 2, "bond_lengths_ang": {"Al": [2.55, 2.61, 2.61, 2.63, 2.64, 2.76], "Ru": [2.92, 2.94, 2.99, 3.02], "species O": [2.02]}, "height_over_the_clean_face's_outermost_heavy_atom_ang": 0.1, "binding_energy_eV": {"r²SCAN": 279.06, "RPBE": 279.07, "PBEsol": 279.05}, "shifts": [{"from": "the substrate's own line", "eV": {"r²SCAN": 0.4, "RPBE": 0.36, "PBEsol": 0.37}, "initial-state_part_in_r²SCAN_eV": 0.55, "final-state_part_in_r²SCAN_eV": -0.15}], "in_r²SCAN": {"bader_charge_without_and_with_the_hole_e": [-1.15, -1.1], "correction_for_the_hole's_images_already_included_eV": 0.0}}, {"line": "Al 2p3/2", "atom": "Al5", "which_is": "surface Al bonded to 6 Ru and 3 Al, and to O of the species", "atoms_like_it_with_itself": 1, "bond_lengths_ang": {"Ru": [2.49, 2.51, 2.56, 2.56, 2.76, 2.76], "Al": [2.84, 2.98, 2.99], "species O": [1.79]}, "height_over_the_clean_face's_outermost_heavy_atom_ang": 0.0, "binding_energy_eV": {"r²SCAN": 72.06, "RPBE": 72.14, "PBEsol": 72.11}, "shifts": [{"from": "the substrate's own line", "eV": {"r²SCAN": 0.44, "RPBE": 0.43, "PBEsol": 0.44}, "initial-state_part_in_r²SCAN_eV": 0.4, "final-state_part_in_r²SCAN_eV": 0.04}], "in_r²SCAN": {"bader_charge_without_and_with_the_hole_e": [2.04, 0.99], "correction_for_the_hole's_images_already_included_eV": 0.0}}, {"line": "Ru 3d5/2", "atom": "Ru6", "which_is": "surface Ru bonded to 6 Al and 4 Ru, and to N of the species", "atoms_like_it_with_itself": 1, "bond_lengths_ang": {"Al": [2.49, 2.53, 2.57, 2.62, 2.68, 2.7], "Ru": [3.01, 3.02, 3.05, 3.12], "species N": [1.96]}, "height_over_the_clean_face's_outermost_heavy_atom_ang": 0.2, "binding_energy_eV": {"r²SCAN": 279.13, "RPBE": 279.15, "PBEsol": 279.12}, "shifts": [{"from": "the substrate's own line", "eV": {"r²SCAN": 0.47, "RPBE": 0.44, "PBEsol": 0.43}, "initial-state_part_in_r²SCAN_eV": 0.42, "final-state_part_in_r²SCAN_eV": 0.05}], "in_r²SCAN": {"bader_charge_without_and_with_the_hole_e": [-1.51, -1.4], "correction_for_the_hole's_images_already_included_eV": 0.0}}], "agreement_of_the_functionals": {"shifts_whose_sign_they_agree_on": 6, "shifts_whose_sign_they_disagree_on": 0, "their_mean_span": "0.12 eV, or 4% of the shifts' mean size"}, "clean_face's_top_atoms'_binding_energies_in_r²SCAN_eV": ["Ru bonded to 6 Al and 4 Ru, 0.0 Å deep: 278.53", "Al bonded to 6 Ru and 4 Al, 0.0 Å deep: 71.71", "Al bonded to 8 Ru and 6 Al, 2.1 Å deep: 71.68", "Ru bonded to 8 Al and 6 Ru, 2.1 Å deep: 278.81"], "structure": {"about": "In Å, with z along the outward normal. The atoms with lines are numbered, and the rest of the species and the slab's nearest atoms follow.", "cell_ang": [[11.907, 0.0, 0.0], [-5.954, 8.42, 0.0], [0.0, 0.0, 20.0]], "atoms": ["O1 0.00 0.00 0.00", "N2 1.50 3.13 1.01", "N3 1.51 3.01 2.12", "Ru4 -1.47 -0.92 -1.03", "Al5 -0.02 1.42 -1.08", "Ru6 1.49 3.40 -0.93", "Ru 1.45 -0.92 -1.04", "Ru -1.56 3.40 -1.11", "Al 3.02 5.40 -1.10", "Ru -1.49 1.22 -3.16", "Ru 1.47 1.21 -3.15", "Al -0.02 5.48 -1.08", "Al -0.01 -0.89 -3.19", "Al 0.00 -3.08 -1.13", "Al 2.96 1.24 -1.12", "Al -2.99 1.23 -1.12", "Al -2.98 -0.89 -3.19", "Al 2.96 3.33 -3.17", "Al 0.00 3.34 -3.17", "Ru -4.41 -0.90 -1.09", "Ru -1.49 -3.00 -3.18", "Ru 4.49 3.28 -1.11", "Ru 1.48 5.42 -3.18"]}, "run_times": ["the ground state of a slab in VASP, in PBEsol and then RPBE and then r²SCAN (67 atoms): 545 s on 16 vCPUs (AMD EPYC).", "a core hole of a slab in VASP, in PBEsol and then RPBE and then r²SCAN, 6 runs (67 atoms): 671 to 952 s each on 16 vCPUs (AMD EPYC)."]}